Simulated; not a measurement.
{"formula": "ZnSb", "space_group": "Pbca", "property": "relaxed structure and ground state", "method": {"name": "revPBE+D3", "program": "dft", "in_general": "The crystal is relaxed with density functional theory in a plane-wave PAW code, using revPBE+D3, with spin. That is revPBE, a GGA functional, with the D3(BJ) correction for dispersion forces. DFT starts from a learned potential's guess (PET-MAD or PET-OMat) where that lies near the starting structure, and from the starting structure too where the guess goes far. A few collinear magnetic orders are tried wherever a moment survives, and the relaxation keeps the starting symmetry unless such an order lowers it. All this is at 0 K, for perfectly ordered crystals, without zero-point energy, spin–orbit coupling or a Hubbard U."}, "values": {"volume_Å3_per_atom": 23.39, "density_g_per_cm3": 6.64, "formation_energy_eV_per_atom": 0.041, "band_gap_eV": 0.06, "least_direct_gap_eV": 0.51, "magnetic_order": "none"}, "structure": {"cell": {"a": 6.129, "b": 7.642, "c": 7.993}, "sites": [["Zn", "8c", 0.045, 0.1083, 0.1286], ["Sb", "8c", 0.1444, 0.5852, 0.8899]], "relaxed_in": "revPBE+D3", "starting_structure": "a measured one from the Crystallography Open Database", "before_relaxation": {"space_group": "Pbca", "cell": {"a": 6.218, "b": 7.741, "c": 8.115}, "sites": [["Zn", "8c", 0.0461, 0.1115, 0.1327], ["Sb", "8c", 0.142, 0.5841, 0.8917]]}}, "measured": ["Measured at an unlisted temperature: a = 6.218 Å, b = 7.741 Å and c = 8.115 Å (Wyckoff, Crystal Structures, volume 1, 1963; COD 9008882). The relaxed volume is 4.2% smaller. In the measured cell, the relaxed fractional coordinates put every atom within 0.05 Å of its measured place."], "notes_on_the_results": {"notes": ["Relaxed ZnSb: space group Pbca, 16 atoms in the primitive cell, 23.39 Å³ per atom, 6.64 g/cm³", "Neighbours: Zn has 4 Sb at 2.62 to 2.87 Å and 1 Zn at 2.70 Å. Sb has 4 Zn at 2.62 to 2.87 Å and 1 Sb at 2.82 Å.", "Formation energy: 0.041 eV per atom, from hcp Zn (space group P6_3/mmc) and rhombohedral Sb (space group R-3m).", "Magnetism: no moments survive from a start with parallel spins.", "Band gap (revPBE+D3): 0.06 eV, indirect, from a point near k = (0.43, 0, 0) to a point near k = (0.26, 0.24, 0.13). At their nearest, the two edges' k-points lie 0.28 Å⁻¹ apart. The least direct gap is 0.51 eV, at a point near k = (0.47, 0, 0). Here k is in the reciprocal axes of the conventional cell."]}, "run_times": {"this_calculation": ["revPBE+D3 single point, 5 runs (16 atoms): from 7 s (36 k-points, light settings) to 22 s (120 k-points) on 4 vCPUs, summing to 67 s.", "revPBE+D3 relaxation (16 atoms, 48 k-points, 8 steps): 60 s on 4 vCPUs (AMD EPYC).", "revPBE+D3 single point with band energies (16 atoms, 72 k-points, bands at 94 k-points): 11 s on 16 vCPUs (AMD EPYC).", "revPBE+D3 single point with band energies, 4 runs (16 atoms, 72 k-points): from 10 s (bands at 7 k-points) to 22 s (bands at 48 k-points) on 4 vCPUs (AMD EPYC), summing to 69 s.", "s-dftd3, D3 dispersion energies at several volumes (16 atoms): 1 s on 4 vCPUs (Intel Xeon).", "Together these used 16 vCPU-minutes."]}}